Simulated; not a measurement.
{"formula": "BaLa5", "space_group": "P4/mmm", "property": "pair of antisites", "of": {"defect": "Ba and La on each other's sites", "charge": 0}, "method": {"name": "r²SCAN supercell, relaxed in a fixed cell", "program": "dft", "known_error": "It wasn't checked against measurement; in our tests larger cells changed it by up to 0.52 eV, and may change it by more where the two atoms aren't neighbours or leave their sites."}, "notes": ["An element's sites are numbered in the order in which the structure lists them.", "The remaining notes are on the crystal's structure and ground state.", "r²SCAN can give a metal moments that are too large, or that the real one lacks, and can choose the wrong order."], "caution": "Some of these results are doubtful; see the notes after them.", "structure": {"cell": {"a": 3.823, "c": 16.837}, "sites": [["Ba", "1a", 0, 0, 0], ["La", "1d", 0.5, 0.5, 0.5], ["La", "2g", 0, 0, 0.342], ["La", "2h", 0.5, 0.5, 0.1958]], "relaxed_in": "r²SCAN", "starting_structure": "a calculated one from the Alexandria database"}, "values": {"energy_to_exchange_two_nearby_atoms_eV": null}, "ground_state": {"method": "r²SCAN", "program": "dft", "energy_above_hull_meV_per_atom": 52, "magnetic_order": "ferromagnetic"}, "notes_on_the_results": {"notes": ["Another defect let the crystal relax to a form that is 22 meV per atom lower, so the crystal is unstable at 0 K.", "Its energy isn't settled. Its run on the final, finer k-points didn't finish, which leaves only its energy on the relaxation's. It changes the moments of atoms over 6.4 Å away by up to 0.5 μB, so the supercell has left the crystal's magnetic state. In a supercell of 48 atoms that repeats every 10.8 Å, the calculation gave −0.92 eV for the exchange of Ba–La3 (4.26 Å). The swap is set against the supercell relaxed without it, which lies 0.07 eV under the undistorted crystal. The cell's net moment changed by +1.44 μB. A lone swap's energy in this crystal may be very different, so nothing here counts as a value. A learned potential (PET-OMat) gave DFT its first guess."]}, "run_times": {"this_property": ["The learned potential PET-OMat, relaxations of a supercell with an antisite pair (48 atoms, 2 defect positions): 27 s on 16 vCPUs (AMD EPYC).", "r²SCAN relaxation in a fixed cell, 3 runs (48 atoms, 8 k-points, spin-polarised): from 9.7 min (6 steps) to 18 min (11 steps) on 16 vCPUs (Intel Xeon), summing to 46 min.", "r²SCAN single point, 2 runs (6 atoms, spin-polarised): 37 s (64 k-points) and 1.7 min (576 k-points) on 4 vCPUs (Intel Xeon).", "r²SCAN single point (48 atoms, 8 k-points, spin-polarised): 24 min on 16 vCPUs (Intel Xeon).", "r²SCAN single point, unfinished (48 atoms, 72 k-points, spin-polarised): 7.5 h on 16 vCPUs (Intel Xeon).", "Together these used 139 vCPU-hours.", "Its runs, timed or not, include those on the perfect crystal."]}}